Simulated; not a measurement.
{"formula": "Ti3VNi12", "space_group": "P4/mmm", "property": "electric field gradients and quadrupole couplings", "method": {"name": "r²SCAN", "program": "our DFT code", "known_error": "In our tests on 74 crystals, none a known magnet or with a U, 83 quadrupole couplings lay typically 10% from the measured ones, but small ones can be far off, and in four salts with nearly degenerate d orbitals Fe's Mössbauer splittings were mostly 1.6 to 3 times too large."}, "notes": ["The gradients are for atoms at rest. Vzz is the tensor's principal value of largest size. A coupling is the size of eQVzz/h, for the isotope's tabulated quadrupole moment Q (Stone, IAEA, INDC(NDS)-0833, 2021). A site's number counts its element's sites in the structure's order.", "The gradients are those of the magnetic state, whose order, uneven filling of the orbitals or slight distortion can give a site a gradient or an asymmetry that the structure's symmetry forbids. Where it makes a site's atoms differ, the largest is given. An NQR line leaves out the hyperfine field of that order, which would split it.", "The remaining notes are on the crystal's structure and ground state.", "r²SCAN can give a metal moments that are too large, or that the real one lacks, and can choose the wrong order."], "caution": "Some of these results are doubtful; see the notes after them.", "values": {"sites": {"Ti1": {"Vzz_1e21_V_per_m2": -0.11, "asymmetry": 0.0, "isotope": "49Ti", "quadrupole_coupling_size_MHz": 0.651, "highest_NQR_line_MHz": 0.139}, "Ti2": {"Vzz_1e21_V_per_m2": 0.02}, "V": {"Vzz_1e21_V_per_m2": -1.81, "asymmetry": 0.0, "Vzz_axis": "along c", "isotope": "51V", "quadrupole_coupling_size_MHz": 2.27, "highest_NQR_line_MHz": 0.487}, "Ni1": {"Vzz_1e21_V_per_m2": -3.64, "asymmetry": 0.0, "isotope": "61Ni", "quadrupole_coupling_size_MHz": 14.2, "highest_NQR_line_MHz": 7.12}, "Ni2": {"Vzz_1e21_V_per_m2": -2.49, "asymmetry": 0.0, "isotope": "61Ni", "quadrupole_coupling_size_MHz": 9.76, "highest_NQR_line_MHz": 4.88}, "Ni3": {"Vzz_1e21_V_per_m2": -3.73, "asymmetry": 0.0, "isotope": "61Ni", "quadrupole_coupling_size_MHz": 14.6, "highest_NQR_line_MHz": 7.3}, "Ni4": {"Vzz_1e21_V_per_m2": -3.42, "asymmetry": 0.13, "isotope": "61Ni", "quadrupole_coupling_size_MHz": 13.4, "highest_NQR_line_MHz": 6.73}, "Ni5": {"Vzz_1e21_V_per_m2": -2.6, "asymmetry": 0.36, "isotope": "61Ni", "quadrupole_coupling_size_MHz": 10.2, "highest_NQR_line_MHz": 5.2}}}, "structure": {"cell": {"a": 3.559, "c": 14.282}, "sites": [["Ti", "1a", 0, 0, 0], ["Ti", "2g", 0, 0, 0.2514], ["V", "1b", 0, 0, 0.5], ["Ni", "1c", 0.5, 0.5, 0], ["Ni", "1d", 0.5, 0.5, 0.5], ["Ni", "2h", 0.5, 0.5, 0.2506], ["Ni", "4i", 0, 0.5, 0.1253], ["Ni", "4i", 0, 0.5, 0.3757]], "relaxed_in": "r²SCAN", "starting_structure": "a calculated one from the Alexandria database"}, "ground_state": {"method": "r²SCAN", "program": "our DFT code", "energy_above_hull_meV_per_atom": 34, "magnetic_order": "ferromagnetic", "kind_of_order_is_decided_in_this_method": false}, "notes_on_the_results": {"notes": ["By Löwdin's projections, V's d orbitals hold 3.93 electrons, and dxy + dx²−y² − (dxz + dyz)/2 − dz² is −0.14, with z along the axis of Vzz. These counts move charge from anions to cations, so they compare only between sites with like neighbours, and to about 0.03 electron. A positive imbalance makes Vzz more positive, but uneven p orbitals, which aren't counted, often outweigh it.", "The gradient at Ni1, Ni2, Ni3, Ni4 and Ni5 is less sure than the known error says. In our repeats of gradients over 0.3 × 10²¹ V/m² that passed our other checks, our DFT code's and VASP's sizes differed by over a quarter at 17 of 48 sites of Ni and 12 of 44 of Ir, against 4% of all others.", "At Ti1, Ti2, Ni1, Ni2, Ni3, Ni4 and Ni5, a coarser mesh of k-points may change the gradient by up to a quarter, or by 0.04 × 10²¹ V/m² where it is small.", "At Ti2 the asymmetry comes out as 0.00, and 49Ti's coupling and highest NQR line as 0.135 and 0.029 MHz. Only Vzz is given as a value, and it shows only that the gradient is near zero, since in a metal so small a one may be mostly the k-mesh's noise.", "The remaining notes are on the crystal's structure and ground state.", "The magnetic order is undecided, since the lowest states are too close to rank with confidence."]}, "run_times": {"this_property": ["Our DFT code, r²SCAN single point with electric field gradients, 2 runs (16 atoms, spin-polarised): 47 s (484 k-points) and 72 s (972 k-points) on 16 vCPUs (AMD EPYC).", "Our DFT code, r²SCAN single point (16 atoms, 1,352 k-points, spin-polarised): 83 s on 16 vCPUs (AMD EPYC).", "Together these used 54 vCPU-minutes."]}}